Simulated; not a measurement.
{"formula": "TiB", "space_group": "Pnma", "property": "a calculation that gave no result", "of": {"calculation": "a search for hops in a learned potential", "settings": {"ion": "B", "by": "interstitial"}}, "method": {"name": "a search for hops in a learned potential, for the crystal as relaxed in r²SCAN", "program": "UPET 0.3.1, and the DFT code"}, "structure": {"cell": {"a": 6.102, "b": 3.048, "c": 4.557}, "sites": [["Ti", "4c", 0.1776, 0.25, 0.1225], ["B", "4c", 0.0301, 0.25, 0.5995]], "relaxed_in": "r²SCAN", "starting_structure": "a measured one from the Crystallography Open Database"}, "ground_state": {"method": "r²SCAN", "program": "dft", "energy_above_hull_meV_per_atom": 0, "magnetic_order": "none"}, "notes_on_the_results": {"notes": ["No barrier is given for interstitial B, since the search in the learned potential failed to reach the saddle of a hop that may decide the barrier, and a second search, in PET-OMat, gave no sound path either. So DFT had no sound path to calculate. The search ran in the learned potential PET-MAD, in a supercell of 64 atoms that repeats every 9.1 Å, with the crystal's lattice held. The interstitial and its saddles were then relaxed again in a cell of 256 atoms (15.2 Å), whose energies are given. The interstitial can rest in several forms. Form A is at (0.42, 0.25, 0.28), with 3 B at 1.71 to 1.82 Å and 4 Ti at 1.96 to 2.20 Å. Form B, which is 0.04 eV lower, is at (0.08, 0.25, 0.83), with 1 B at 1.53 Å and 3 Ti at 1.88 to 2.18 Å. Form C, which is 0.26 eV higher, is at (0.17, 0.75, 0.11), with 2 B at 1.70 Å and 2 Ti at 1.92 Å. Energies are counted from the interstitial's lowest form. The interstitial's lowest hops are one from form A to form A, of 3.07 Å in the ac plane, with its saddle at 0.10 eV (2.24 in the smaller cell); one from form B to form B, in which 2 atoms move together, by 2.56 and 1.09 Å, at 1.18 eV; one from form B to form A, in which 2 atoms move together, by 2.56 and 1.77 Å, at 1.19 eV; one from form B to form A, in which 2 atoms move together, by 2.57 and 1.77 Å, at 1.19 eV; one from form B to form A, in which 2 atoms move together, by 1.88 and 1.09 Å, at 1.19 eV. Of 24 candidate hops, 16 were followed to a saddle. As the potential relaxes them, without DFT, the hops that it followed to a saddle cross the crystal along a at 0.10 eV, which fails a check and may be far off. That figure doesn't count as a value. Halfway along, and roughly relaxed by the potential in the smaller cell, one hop whose saddle wasn't reached lies at 0.19 eV (though its saddle is probably over 0.25). The search broke down there, so that is no result. The search was then repeated with PET-OMat as the potential. As the potential relaxes them, without DFT, the hops that it followed to a saddle cross the crystal along b at 0.91 eV, which is at best an upper limit. That figure doesn't count as a value. Halfway along, and roughly relaxed by the potential in the smaller cell, one hop whose saddle wasn't reached lies at 0.34 eV. The search broke down there, so that is no result. Its band had its highest image at 1.82 eV when given up, which is no result either. Every barrier, place, length and energy here, but the perfect crystal's, comes from structures that the learned potential relaxed and DFT didn't. Fixed settings of the search for hops, unless a run says otherwise: BFGS relaxes the defect's forms to 0.015 eV/Å or for 150 steps, whichever comes first. A band starts with 5 to 9 images between its ends, and has springs of 1 eV/Å² and the improved tangent. FIRE moves it to 0.3 eV/Å or for 25 steps, and then, with its top image climbing and looser limits for the others, to 0.04 eV/Å or for 80 steps. A band that passes a resting place is split there. A top image that hasn't settled is then moved on its own, by BFGS. A hop is given up if its ends relax to other places, if over 0.12 eV/Å is left on its top image, or if an atom jumps over 2.2 Å between images. In a larger cell BFGS relaxes each form and saddle to 0.01 eV/Å or for 110 steps, with a saddle kept from moving along its band. Any band still running 120 minutes into the search is stopped, and so is any relaxation at 180 minutes. Within one search, any second potential only recalculates the energies, with no atom moved, and its figures aren't given here."]}, "run_times": {"this_calculation": ["The learned potential PET-MAD, relaxations and nudged elastic bands for an interstitial's hops (65 atoms, at least 16 paths, minima and saddles relaxed again with 257 atoms): 47 min on 16 vCPUs (AMD EPYC).", "The learned potential PET-OMat, relaxations and nudged elastic bands for an interstitial's hops (65 atoms, at least 11 paths, minima and saddles relaxed again with 257 atoms): 35 min on 16 vCPUs (AMD EPYC).", "Together these used 22 vCPU-hours."]}}